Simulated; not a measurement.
{"formula": "SrZn12", "space_group": "I4/mmm", "property": "relaxed structure and formation energy", "method": {"name": "r²SCAN", "program": "dft", "known_error": "On alloys and other crystals with few anions or none in our tests, it missed measured formation enthalpies by 0.05 eV per atom and volumes by 1.5% on average. Its competing phases and elements may have used any of our builds. Put on one zero, their energies agreed within 0.13 meV per atom in nine of ten, but about one magnetic run in fifty ended in another state."}, "notes": ["A learned potential took the relaxation's first steps, and DFT finished it. No distortion of lower symmetry was looked for, except any that an order of spins or orbitals brings, so the crystal may be unstable against one.", "The hull is built from a list of measured and predicted phases of these elements, in the same method. Most of those were relaxed by a learned potential and then loosely by DFT, which in a few left the potential's cell as it was.", "The states at the Fermi level are averaged over about 0.1 eV.", "A label such as Zn1 counts that element's sites, in the structure's order.", "The formation energy is relative to fcc Sr (ferromagnetic in r²SCAN, unlike the real metal; the moments lower that metal by about 8 meV per Sr atom) and hcp Zn.", "Our list of phases has no other structure of this formula, so none was compared."], "values": {"formation_energy_eV_per_atom": -0.139, "energy_above_hull_meV_per_atom": 81, "cohesive_energy_eV_per_atom": 1.64, "band_gap_eV": 0.0, "states_at_fermi_level_per_eV_per_atom": 0.22, "unenhanced_sommerfeld_coefficient_mJ_per_K2_per_mol_of_atoms": 0.52, "density_g_per_cm3": 7.02, "volume_Å3_per_atom": 15.87, "magnetic_order": "none", "dimensions_of_bonding": 3, "is_polar": false, "nearest_neighbours_Å": {"Zn–Zn": 2.56, "Sr–Zn": 3.2}, "neighbours": {"Sr": "20 Zn (4 at 3.20, 8 at 3.29 and 8 at 3.42 Å)", "Zn1": "10 Zn (2 at 2.56, 4 at 2.59 and 4 at 2.76 Å) and 2 Sr at 3.42 Å [icosahedron]", "Zn2": "13 Zn at 2.56 to 3.14 Å and 1 Sr at 3.20 Å", "Zn3": "10 Zn at 2.59 to 2.92 Å and 2 Sr at 3.29 Å [distorted icosahedron]"}, "lowest_mixture_of_other_formulas": [{"formula": "Sr4Zn51", "space_group": "R-3", "share_of_atoms": 0.955, "formation_energy_eV_per_atom": -0.219, "structure_is_from": "the Materials Project"}, {"formula": "SrZn5", "space_group": "Pnma", "share_of_atoms": 0.045, "formation_energy_eV_per_atom": -0.26, "structure_is_from": "the Materials Project"}], "energy_above_that_mixture_meV_per_atom": 81}, "structure": {"cell": {"a": 8.973, "c": 5.125}, "sites": [["Sr", "2a", 0, 0, 0], ["Zn", "8f", 0.25, 0.25, 0.25], ["Zn", "8i", 0.3572, 0, 0], ["Zn", "8j", 0.2696, 0.5, 0]], "relaxed_in": "r²SCAN", "before_relaxation": {"source": "a calculated one from the Alexandria database", "space_group": "I4/mmm", "cell": {"a": 9.059, "c": 5.282}, "sites": [["Sr", "2a", 0, 0, 0], ["Zn", "8f", 0.25, 0.25, 0.25], ["Zn", "8i", 0.3571, 0, 0], ["Zn", "8j", 0.2729, 0.5, 0]]}}, "notes_on_the_results": {"notes": ["No lower state came from starting with parallel spins."]}, "run_times": {"relaxation_and_ground_state": ["The learned potential PET-MAD, first guess at the structure, which DFT may not use (13 atoms): 8 s on 4 vCPUs (AMD EPYC).", "r²SCAN single point, 5 runs (13 atoms): from 10 s (45 k-points, spin-polarised) to 28 s (500 k-points) on 4 vCPUs (Intel Xeon), summing to 89 s.", "r²SCAN relaxation, 2 runs (13 atoms): 7 s (180 k-points, 5 steps) and 9 s (500 k-points, 4 steps) on 16 vCPUs.", "r²SCAN single point with band energies (13 atoms, 256 k-points, bands at 140 k-points): 11 s on 16 vCPUs (Intel Xeon).", "Together these used 14 vCPU-minutes."]}}